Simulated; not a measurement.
{"material": "amorphous Ge₃₂Se₃₅Te₃₃", "nominal_atomic_percent": {"Ge": 32.0, "Se": 35.0, "Te": 33.0}, "how_its_cells_were_made": "A learned potential (a NEP) cooled 6 melts of about 100 atoms (starting temperature 1200 K) at 0.7 K/ps, under 0.3 GPa, and another, PET-MAD, annealed them. VASP, in r²SCAN+rVV10 without spin, then relaxed each glass's atoms and volume at 0 K. The melts were cooled under a load, which was chosen to bring six trial glasses near their measured densities. So fast a quench leaves more disorder than a real glass has, and the composition may really crystallise or unmix.", "cell": "Number 2 of 6. One cell's values scatter about the glass's.", "atoms_in_the_cell": {"Ge": 32, "Se": 35, "Te": 33}, "structure": {"method": "A learned potential's quench, last relaxed in r²SCAN+rVV10 by our DFT code.", "cubic_cell_side_angstrom": 14.759, "positions_angstrom": {"Ge": [[6.0, 0.46, 2.41], [14.4, 2.78, 5.75], [8.1, 14.33, 11.33], [7.9, 2.05, 2.64], [7.58, 10.76, 10.81], [12.95, 14.23, 1.38], [9.78, 7.56, 6.14], [10.57, 1.87, 0.07], [6.83, 8.68, 1.9], [13.01, 3.78, 13.03], [3.81, 8.41, 0.19], [12.68, 7.6, 3.22], [3.71, 13.68, 14.76], [1.48, 5.25, 13.86], [7.02, 10.44, 6.88], [8.46, 7.48, 13.46], [5.4, 10.01, 13.91], [12.24, 5.06, 5.9], [9.85, 10.07, 3.69], [13.96, 6.46, 1.32], [8.56, 13.69, 4.35], [10.7, 8.45, 10.78], [14.35, 14.16, 4.6], [6.78, 3.84, 7.74], [6.03, 2.22, 11.13], [8.61, 0.38, 8.22], [0.24, 0.15, 8.16], [2.71, 9.36, 6.77], [0.65, 1.89, 11.26], [1.35, 12.29, 2.22], [4.89, 3.15, 4.43], [1.61, 9.53, 14.72]], "Se": [[8.19, 12.3, 12.57], [9.42, 14.59, 0.16], [14.58, 5.14, 5.5], [4.57, 8.19, 2.43], [11.54, 6.53, 7.64], [12.54, 13.16, 3.46], [0.1, 10.31, 1.65], [6.9, 4.03, 3.53], [7.86, 1.58, 12.53], [11.22, 9.07, 2.01], [12.47, 1.82, 1.5], [13.29, 14.13, 6.74], [7.08, 10.68, 0.68], [7.76, 6.77, 0.83], [9.52, 1.07, 4.06], [13.68, 0.8, 10.04], [10.02, 14.27, 9.96], [12.1, 2.71, 6.37], [9.45, 10.11, 9.51], [9.46, 12.18, 2.68], [0.54, 14.16, 0.94], [8.87, 5.33, 12.61], [3.58, 11.85, 1.69], [11.06, 2.5, 12.56], [8.89, 3.34, 0.91], [14.69, 2.11, 13.52], [1.37, 2.02, 7.25], [10.8, 10.02, 5.83], [7.78, 8.9, 4.05], [1.47, 12.72, 4.55], [11.14, 5.85, 3.91], [6.1, 14.16, 0.36], [0.15, 1.58, 3.77], [6.21, 13.68, 4.25], [3.97, 1.59, 2.86]], "Te": [[9.36, 13.08, 6.75], [5.46, 1.87, 6.65], [6.13, 0.02, 9.52], [1.25, 5.07, 1.86], [2.85, 5.26, 7.46], [13.79, 9.0, 5.16], [7.7, 7.89, 8.01], [4.46, 12.04, 12.63], [5.7, 11.26, 9.08], [11.52, 13.16, 14.23], [14.73, 7.64, 13.81], [3.89, 7.61, 8.37], [2.68, 0.26, 11.34], [1.53, 11.23, 12.73], [11.98, 5.18, 0.22], [4.61, 10.71, 5.69], [1.34, 4.32, 10.56], [10.55, 9.0, 13.3], [6.5, 8.56, 11.92], [0.81, 10.7, 8.08], [7.02, 5.9, 6.17], [9.16, 2.92, 8.25], [13.4, 4.91, 10.67], [5.78, 4.55, 10.04], [13.06, 8.98, 9.81], [3.93, 6.36, 13.44], [10.01, 5.9, 10.36], [1.7, 8.37, 4.57], [4.05, 2.15, 12.83], [12.85, 11.56, 10.68], [13.46, 11.02, 13.31], [2.09, 13.07, 8.69], [3.31, 5.21, 4.75]]}}, "density": {"method": "The volume that VASP's r²SCAN+rVV10 gave after the learned potential's quench.", "known_error": "It was about 4% under the measured density in 32 chalcogenide glasses and films.", "g_per_cm3": 4.8}, "thermal_conductivity": {"method": "Calculated by the harmonic theory of Allen and Feldman, in r²SCAN+rVV10 without spin, by our plane-wave PAW DFT code. That relaxed the cell's atoms again at its volume, to 0.003 eV/Å, and found its force constants by perturbation theory, at 300 eV and Γ. They were interpolated to 4×4×4 wavevectors. The long-ranged forces of the Born charges are left out in this cell, where the filled and empty levels at that k-point, which may be a defect's, lie within 0.5 eV, and the levels there are smeared by 0.05 eV. A mode's diffusivity sums its couplings to the others by the heat flux, and we gave that sum's delta function a Gaussian's standard deviation of 0.35 meV, which is four spacings of the lower half of the modes. The modes have Bose–Einstein statistics, and the structure is frozen at every temperature. Anharmonicity, the long free paths of sound waves, any electrons' heat and a film's interfaces are left out.", "known_error": "It usually reads low, and it failed its check on changes. For about 35 chalcogenide glasses and films at room temperature, it gave a median of about 0.75 of the measured value, and 0.6 to 1.15 for eight in ten. Most bulk selenides read about 0.7, as did Ge₂Sb₂Te₅, the best-measured film, while one laboratory's films and two Te-rich glasses mostly read high. It followed the changes among bulk Ge–Ga–Se glasses, but among like tellurides it did worse than assuming none. Other temperatures are unchecked, and many such glasses soften or crystallise below 600 K.", "at_300_k_w_per_m_k": 0.137, "along_x_y_and_z_at_300_k_w_per_m_k": [0.142, 0.137, 0.131], "by_temperature_w_per_m_k": {"100 K": 0.126, "150 K": 0.132, "200 K": 0.135, "250 K": 0.136, "300 K": 0.137, "400 K": 0.137, "500 K": 0.138, "600 K": 0.138}}, "run_times": ["r²SCAN+rVV10 relaxation, perturbation theory and Allen–Feldman sums in our DFT code (100 atoms): 1,039 s on 16 vCPUs (AMD EPYC)."]}